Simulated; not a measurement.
{"series": "Core levels after adsorption of chlorinating gases on bare Ru(0001)", "what_changes": "the gas", "about": "These values are gathered from the members' own records, and the series may have further members that aren't given here. A pair of members is compared in the methods that have both. The methods disagree on it if two put it in opposite orders, each by more than any stated margin, and it's otherwise too close to tell if one is within that margin. Signs are counted likewise. A percentage is null where the mean size is within the margin. Agreement between methods doesn't show that they're right.", "quantities": [{"quantity": "Cl 2p3/2 binding energy from the Fermi level, in eV", "methods_and_checks": ["Plane-wave PAW DFT in VASP 6.6.1, as the difference of total energies with and without a core hole, corrected on a surface for the hole's periodic images. Each functional takes the same structure, which r²SCAN+rVV10 in our DFT code relaxed, mostly from a learned potential's proposal. Each element's binding energies are tied to one measured line, so the functionals' agreement on their size shows little, and it's their changes between members that test them. The runs have a frozen core, and on our test molecules r²SCAN's 2p shifts of Al, Si, P and S were on average 6 to 7% larger than all-electron PySCF's, by up to 0.6 eV, and some metals' were off by as large a share or more. A small shift whose initial- and final-state parts nearly cancel can be off by a larger one. A member with unlike atoms of an element gives the sort that its note names. Unless the quantity names an element, that atom can be of another element from one member to the next, as the one that binds comes first. Outside metals each face has its own zero, its vacuum level, so a change of binding energy between faces includes that of their potentials, and spectra wouldn't show it as it stands. Members can differ in their site and coverage, and their own records have the known errors."], "members": [{"member": "HCl", "note": "2p3/2 of Cl in HCl, bonded to H, and to Ru of the surface", "r²SCAN": 200.49, "RPBE": 200.43, "PBEsol": 200.37}, {"member": "BCl3", "note": "2p3/2 of Cl in BCl3, bonded to B, and to Ru of the surface; its sort is unchecked against measurements", "r²SCAN": 199.29, "RPBE": 199.3, "PBEsol": 199.3}], "agreement": {"margin": 0.1, "all methods": {"on_each_member's_sign": {"agree": 2, "disagree": 0}, "on_each_pair's_order": {"agree": 1, "disagree": 0}}, "RPBE against r²SCAN": {"on_each_member's_sign": {"agree": 2, "disagree": 0}, "on_each_pair's_order": {"agree": 1, "disagree": 0}, "mean_difference": -0.025, "mean_absolute_difference_as_percent_of_the_mean_size": 0.0, "mean_absolute_difference_in_changes_between_members_as_percent_of_their_mean_size": 5.8}, "PBEsol against r²SCAN": {"on_each_member's_sign": {"agree": 2, "disagree": 0}, "on_each_pair's_order": {"agree": 1, "disagree": 0}, "mean_difference": -0.055, "mean_absolute_difference_as_percent_of_the_mean_size": 0.0, "mean_absolute_difference_in_changes_between_members_as_percent_of_their_mean_size": 10.8}}}, {"quantity": "shift of the named atom's line from the free molecule's, in eV", "methods_and_checks": ["Plane-wave PAW DFT in VASP 6.6.1, as the difference of total energies with and without a core hole, corrected on a surface for the hole's periodic images. Each functional takes the same structure, which r²SCAN+rVV10 in our DFT code relaxed, mostly from a learned potential's proposal. Each element's binding energies are tied to one measured line, so the functionals' agreement on their size shows little, and it's their changes between members that test them. The runs have a frozen core, and on our test molecules r²SCAN's 2p shifts of Al, Si, P and S were on average 6 to 7% larger than all-electron PySCF's, by up to 0.6 eV, and some metals' were off by as large a share or more. A small shift whose initial- and final-state parts nearly cancel can be off by a larger one. A member with unlike atoms of an element gives the sort that its note names. Unless the quantity names an element, that atom can be of another element from one member to the next, as the one that binds comes first. Outside metals each face has its own zero, its vacuum level, so a change of binding energy between faces includes that of their potentials, and spectra wouldn't show it as it stands. Members can differ in their site and coverage, and their own records have the known errors."], "members": [{"member": "HCl", "note": "2p3/2 of Cl in HCl, bonded to H, and to Ru of the surface; counted from free HCl's Cl bonded to H", "r²SCAN": -1.86, "RPBE": -2.09, "PBEsol": -1.85}, {"member": "BCl3", "note": "1s of B in BCl3, bonded to 3 Cl, and to 3 Ru of the surface; counted from free BCl3's B bonded to 3 Cl; its sort is unchecked against measurements", "r²SCAN": -3.17, "RPBE": -3.12, "PBEsol": -2.86}], "agreement": {"margin": 0.1, "all methods": {"on_each_member's_sign": {"agree": 2, "disagree": 0}, "on_each_pair's_order": {"agree": 1, "disagree": 0}}, "RPBE against r²SCAN": {"on_each_member's_sign": {"agree": 2, "disagree": 0}, "on_each_pair's_order": {"agree": 1, "disagree": 0}, "mean_difference": -0.09, "mean_absolute_difference_as_percent_of_the_mean_size": 5.6, "mean_absolute_difference_in_changes_between_members_as_percent_of_their_mean_size": 21.4}, "PBEsol against r²SCAN": {"on_each_member's_sign": {"agree": 2, "disagree": 0}, "on_each_pair's_order": {"agree": 1, "disagree": 0}, "mean_difference": 0.16, "mean_absolute_difference_as_percent_of_the_mean_size": 6.4, "mean_absolute_difference_in_changes_between_members_as_percent_of_their_mean_size": 22.9}}}, {"quantity": "shift from the substrate's own line, of a surface atom that the species has changed, in eV", "methods_and_checks": ["Plane-wave PAW DFT in VASP 6.6.1, as the difference of total energies with and without a core hole, corrected on a surface for the hole's periodic images. Each functional takes the same structure, which r²SCAN+rVV10 in our DFT code relaxed, mostly from a learned potential's proposal. Each element's binding energies are tied to one measured line, so the functionals' agreement on their size shows little, and it's their changes between members that test them. The runs have a frozen core, and on our test molecules r²SCAN's 2p shifts of Al, Si, P and S were on average 6 to 7% larger than all-electron PySCF's, by up to 0.6 eV, and some metals' were off by as large a share or more. A small shift whose initial- and final-state parts nearly cancel can be off by a larger one. A member with unlike atoms of an element gives the sort that its note names. Unless the quantity names an element, that atom can be of another element from one member to the next, as the one that binds comes first. Outside metals each face has its own zero, its vacuum level, so a change of binding energy between faces includes that of their potentials, and spectra wouldn't show it as it stands. Members can differ in their site and coverage, and their own records have the known errors."], "members": [{"member": "HCl", "note": "3d5/2 of surface Ru bonded to 9 Ru, and to Cl of the species", "r²SCAN": -0.28, "RPBE": -0.27, "PBEsol": -0.24}, {"member": "BCl3", "note": "3d5/2 of surface Ru bonded to 9 Ru, and to B and Cl of the species; its sort is unchecked against measurements", "r²SCAN": -0.25, "RPBE": -0.23, "PBEsol": -0.21}], "agreement": {"margin": 0.1, "all methods": {"on_each_member's_sign": {"agree": 2, "disagree": 0}, "on_each_pair's_order": {"agree": 0, "disagree": 0, "too_close_to_tell": 1}}, "RPBE against r²SCAN": {"on_each_member's_sign": {"agree": 2, "disagree": 0}, "on_each_pair's_order": {"agree": 0, "disagree": 0, "too_close_to_tell": 1}, "mean_difference": 0.015, "mean_absolute_difference_as_percent_of_the_mean_size": 5.7, "mean_absolute_difference_in_changes_between_members_as_percent_of_their_mean_size": null}, "PBEsol against r²SCAN": {"on_each_member's_sign": {"agree": 2, "disagree": 0}, "on_each_pair's_order": {"agree": 0, "disagree": 0, "too_close_to_tell": 1}, "mean_difference": 0.04, "mean_absolute_difference_as_percent_of_the_mean_size": 15.1, "mean_absolute_difference_in_changes_between_members_as_percent_of_their_mean_size": null}}}]}